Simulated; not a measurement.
{"material": "amorphous Ge₃₁S₅₀Se₁₉", "nominal_atomic_percent": {"Ge": 31.0, "S": 50.0, "Se": 19.0}, "how_its_cells_were_made": "A learned potential (a NEP) cooled 6 melts of about 100 atoms (starting temperature 1200 K) at 0.7 K/ps, under 0.3 GPa, and another, PET-MAD, annealed them. VASP, in r²SCAN+rVV10 without spin, then relaxed each glass's atoms and volume at 0 K. The melts were cooled under a load, which was chosen to bring six trial glasses near their measured densities. So fast a quench leaves more disorder than a real glass has, and the composition may really crystallise or unmix.", "cell": "Number 1 of 5. One cell's values scatter about the glass's.", "atoms_in_the_cell": {"Ge": 31, "S": 50, "Se": 19}, "structure": {"method": "A learned potential's quench, last relaxed in r²SCAN+rVV10 by our DFT code.", "cubic_cell_side_angstrom": 14.325, "positions_angstrom": {"Ge": [[5.03, 9.18, 11.13], [11.08, 11.53, 7.18], [6.33, 0.19, 5.41], [13.53, 7.61, 11.72], [8.61, 4.85, 12.04], [4.54, 9.08, 1.56], [4.41, 4.68, 4.0], [7.8, 1.9, 10.71], [13.04, 1.6, 10.13], [10.62, 11.63, 13.66], [1.85, 6.54, 0.07], [8.06, 12.1, 5.13], [5.69, 11.45, 13.62], [2.38, 5.78, 6.75], [9.99, 0.12, 11.57], [3.92, 7.16, 8.81], [13.11, 10.93, 5.12], [10.16, 7.73, 11.14], [11.88, 10.46, 10.51], [11.81, 4.83, 10.66], [8.62, 3.92, 1.18], [3.96, 12.63, 10.9], [2.3, 10.84, 3.48], [1.57, 0.88, 9.6], [13.04, 12.1, 1.95], [7.88, 4.84, 3.86], [1.65, 3.91, 2.06], [11.03, 3.8, 4.6], [7.96, 10.35, 1.57], [5.15, 0.68, 8.76], [13.93, 3.96, 5.34]], "S": [[5.05, 12.79, 8.98], [9.82, 9.71, 10.24], [11.69, 3.13, 9.27], [9.19, 12.46, 12.21], [5.64, 8.53, 9.05], [3.78, 7.01, 1.22], [12.12, 12.87, 5.72], [2.1, 7.8, 7.67], [6.98, 12.23, 0.96], [4.78, 3.06, 5.53], [12.49, 11.12, 12.54], [0.65, 4.46, 7.26], [12.27, 2.61, 6.03], [12.3, 10.38, 3.14], [4.55, 1.25, 4.53], [4.31, 5.24, 7.75], [9.16, 5.79, 2.3], [3.8, 10.56, 0.08], [3.09, 12.9, 3.15], [13.99, 13.76, 3.19], [13.91, 5.49, 11.12], [2.13, 13.84, 11.25], [11.62, 7.75, 12.83], [10.87, 2.18, 3.03], [9.73, 9.78, 0.27], [7.32, 2.98, 2.75], [4.2, 9.67, 3.71], [5.57, 1.71, 10.67], [13.54, 9.04, 9.97], [10.74, 4.4, 12.59], [8.85, 11.63, 7.19], [6.8, 1.2, 7.37], [8.65, 1.5, 12.72], [8.06, 4.02, 10.06], [2.92, 6.8, 10.76], [5.86, 12.35, 5.57], [3.92, 3.79, 2.04], [6.11, 6.11, 4.26], [0.62, 2.43, 10.93], [6.76, 10.23, 12.06], [12.17, 0.48, 11.89], [12.04, 9.6, 6.58], [1.33, 3.13, 14.28], [9.06, 0.44, 9.57], [11.83, 12.23, 9.17], [6.69, 8.54, 1.21], [5.12, 13.35, 12.68], [0.26, 11.28, 0.56], [9.12, 4.37, 5.65], [2.48, 4.58, 13.36]], "Se": [[7.08, 4.19, 13.74], [11.26, 13.26, 0.91], [8.15, 7.14, 12.13], [0.96, 8.37, 13.14], [8.66, 10.22, 3.85], [8.45, 14.29, 4.32], [1.11, 10.67, 5.56], [10.76, 6.41, 9.3], [13.97, 0.35, 8.35], [4.58, 7.09, 12.18], [3.1, 1.57, 7.98], [10.76, 2.87, 0.96], [3.05, 10.46, 10.95], [1.53, 14.07, 2.09], [12.55, 5.61, 4.29], [0.36, 5.91, 1.75], [0.88, 2.59, 3.86], [2.62, 6.16, 4.46], [1.06, 9.68, 1.82]]}}, "density": {"method": "The volume that VASP's r²SCAN+rVV10 gave after the learned potential's quench.", "known_error": "It was about 4% under the measured density in 32 chalcogenide glasses and films.", "g_per_cm3": 3.03}, "thermal_conductivity": {"method": "Calculated by the harmonic theory of Allen and Feldman, in r²SCAN+rVV10 without spin, by our plane-wave PAW DFT code. That relaxed the cell's atoms again at its volume, to 0.003 eV/Å, and found its force constants by perturbation theory, at 300 eV and Γ. They were interpolated to 4×4×4 wavevectors, with the long-ranged forces of the Born charges. A mode's diffusivity sums its couplings to the others by the heat flux, and we gave that sum's delta function a Gaussian's standard deviation of 0.57 meV, which is four spacings of the lower half of the modes. The modes have Bose–Einstein statistics, and the structure is frozen at every temperature. Anharmonicity, the long free paths of sound waves, any electrons' heat and a film's interfaces are left out.", "known_error": "It usually reads low, and it failed its check on changes. For about 35 chalcogenide glasses and films at room temperature, it gave a median of about 0.75 of the measured value, and 0.6 to 1.15 for eight in ten. Most bulk selenides read about 0.7, as did Ge₂Sb₂Te₅, the best-measured film, while one laboratory's films and two Te-rich glasses mostly read high. It followed the changes among bulk Ge–Ga–Se glasses, but among like tellurides it did worse than assuming none. Other temperatures are unchecked, and many such glasses soften or crystallise below 600 K.", "at_300_k_w_per_m_k": 0.19, "along_x_y_and_z_at_300_k_w_per_m_k": [0.22, 0.173, 0.176], "by_temperature_w_per_m_k": {"100 K": 0.153, "150 K": 0.171, "200 K": 0.181, "250 K": 0.186, "300 K": 0.19, "400 K": 0.193, "500 K": 0.195, "600 K": 0.196}}, "dielectric_response": {"method": "Perturbation theory in r²SCAN+rVV10 by our DFT code, on one shifted k-point, with the ions' part from the harmonic modes at Γ. One soft mode can dominate that part in a cell.", "known_error": "These weren't checked against measurements, and defect levels in a quenched cell's gap can inflate them. In 99 chalcogenide cells the electronic constant was a median 6% above that of a method in VASP, and the static one 9%.", "electronic_dielectric_constant": 4.64, "static_dielectric_constant": 6.32, "mean_born_charges_e": {"Ge": 2.51, "S": -1.23, "Se": -0.86}}, "notes_on_the_results": {"remarks": ["One melt gave no relaxation. The relaxation stalled."]}, "run_times": ["r²SCAN+rVV10 relaxation, perturbation theory with a field and Allen–Feldman sums in our DFT code (100 atoms): 764 s on 16 vCPUs (AMD EPYC)."]}